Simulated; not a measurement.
{"formula": "Am2PoO2", "space_group": "I4/mmm", "property": "relaxed structure and formation energy", "method": {"name": "r²SCAN", "program": "dft", "known_error": "On compounds of Pa to Cm in our tests, with or without rVV10, it missed over 50 measured formation enthalpies by 0.07 to 0.08 eV per atom and 147 volumes by 2.2% on average."}, "notes": ["DFT took every step of the relaxation. No distortion of lower symmetry was looked for, except any that an order of spins or orbitals brings, so the crystal may be unstable against one.", "The values with spin–orbit coupling rest on a further run, with no atom moved and the spins started along c. All the others leave it out. With Pa to Cm we haven't tested the coupling's effect on the formation energy against measurement, and it can differ much between functionals and between programs.", "The hull is built from a list of measured and predicted phases of these elements, in the same method. Most of those were relaxed by a learned potential and then loosely by DFT, which in a few left the potential's cell as it was.", "In our tests the cohesive energies of Th to Cm missed by up to 1 eV per atom.", "Without spin–orbit coupling, which lowers free atoms of Tl, Pb, Bi and Po, the cohesive energy is too high.", "The density takes Po's mass number as 209.", "The density takes Am's mass number as 243.", "The states at the Fermi level are averaged over about 0.1 eV.", "Nearly all the compounds of Am and Po from which the hull is built are copies of like elements' compounds, so a missing competing phase is likelier than usual.", "A partly filled 5f shell has several states in r²SCAN, and a calculation can end in one that is up to 0.1 eV per atom above the lowest, with another gap and another ranking of the magnetic orders. In our tests, r²SCAN's volumes for metals with moments on americium ran from 4 to 15% too large. In our tests against measurement, r²SCAN bound trivalent americium too weakly, by about 0.8 eV for each Am atom, and tetravalent by 0.4. So it can make americium divalent where it really isn't.", "The moments on americium are the spins alone, without the orbital moment. In trivalent americium, the usual kind, the orbital moment cancels the spin, so americium may really have no moment.", "DFT can miss strong correlation in the 5f bands of americium, so the real states at the Fermi level may be quite different.", "Without a U, r²SCAN can turn an insulating oxide or halide with moments into a metal.", "r²SCAN can give a metal moments that are too large, or that the real one lacks, and can choose the wrong order."], "caution": "Some of these results are doubtful; see the notes after them.", "values": {"formation_energy_eV_per_atom": -2.636, "energy_above_hull_meV_per_atom": 0, "cohesive_energy_eV_per_atom": 5.12, "band_gap_eV": 0.0, "states_at_fermi_level_per_eV_per_atom": 0.61, "unenhanced_sommerfeld_coefficient_mJ_per_K2_per_mol_of_atoms": 1.45, "density_g_per_cm3": 11.27, "volume_Å3_per_atom": 21.43, "magnetic_order": "ferromagnetic", "kind_of_order_is_decided_in_this_method": true, "net_moment_μB_per_formula_unit": 12.0, "formation_energy_with_spin_orbit_eV_per_atom": -2.681, "band_gap_with_spin_orbit_eV": 0.0, "states_at_fermi_level_with_spin_orbit_per_eV_per_atom": 1.01, "dimensions_of_bonding": 3, "is_polar": false, "nearest_neighbours_Å": {"Am–O": 2.32, "Am–Po": 3.56}, "neighbours": {"Am": "4 O at 2.32 Å and 4 Po at 3.56 Å", "Po": "8 Am at 3.56 Å", "O": "4 Am at 2.32 Å"}, "shortest_distances_of_other_pairs_Å": {"Am–Am": 3.68}, "lowest_mixture_of_other_formulas": [{"formula": "Am3PoO4", "space_group": "P4/mmm", "share_of_atoms": 0.8, "formation_energy_eV_per_atom": -2.832, "structure_is_by_analogy": true}, {"formula": "AmPo", "space_group": "Fm-3m", "share_of_atoms": 0.2, "formation_energy_eV_per_atom": -1.417, "structure_is_by_analogy": true}], "energy_above_that_mixture_meV_per_atom": -87}, "structure": {"cell": {"a": 4.01, "c": 13.328}, "sites": [["Am", "4e", 0, 0, 0.3381], ["Po", "2a", 0, 0, 0], ["O", "4d", 0, 0.5, 0.25]], "relaxed_in": "r²SCAN", "before_relaxation": {"source": "a guess, made by putting other elements into another crystal's structure, with its cell estimated from like compounds, by learned potentials and a fit to DFT's volumes", "space_group": "I4/mmm", "cell": {"a": 4.006, "c": 12.998}, "sites": [["Am", "4e", 0, 0, 0.3391], ["Po", "2a", 0, 0, 0], ["O", "4d", 0, 0.5, 0.25]]}}, "notes_on_the_results": {"notes": ["Through its 4 O, Am shares edges with 4 Am, and corners with 4 Am (Am–O–Am 119°). That count leaves out Po.", "The formation energy is relative to distorted double hcp Am (antiferromagnetic in r²SCAN, unlike the real metal), simple cubic Po and O₂ molecules.", "Another structure of this formula, one built by analogy with a form of Tm₂O₂Te, in space group P6_3/mmc, lies 84 meV per atom above the crystal.", "Not all of this formula's structures in our list were calculated, and another may lie nearer to the crystal in energy than the one that is 84 meV per atom higher.", "The relaxed crystal is itself among the listed phases, one built by analogy with a form of Sm₂O₂Te.", "Polonium and americium have no stable isotopes, so this crystal is radioactive.", "Spin–orbit coupling's change in the states at the Fermi level is so large that it may come from a sharp peak in the density of states, and is then unreliable."]}, "run_times": {"relaxation_and_ground_state": ["r²SCAN single point, 10 runs (spin-polarised): from 19 s (5 atoms, 100 k-points) to 80 s (5 atoms, 800 k-points) on 4 vCPUs (Intel Xeon), summing to 8.3 min.", "r²SCAN single point, 4 runs (spin-polarised): from 8 s (10 atoms, 432 k-points) to 33 s (10 atoms, 288 k-points, light settings) on 16 vCPUs (AMD EPYC), summing to 92 s.", "r²SCAN relaxation (5 atoms, 400 k-points, spin-polarised, 10 steps): 4.3 min on 4 vCPUs (Intel Xeon).", "r²SCAN relaxation, 2 runs (10 atoms, spin-polarised): 51 s (243 k-points, 6 steps) and 76 s (200 k-points, 10 steps) on 16 vCPUs.", "r²SCAN single point with band energies (5 atoms, 800 k-points, bands at 184 k-points, spin-polarised): 27 s on 16 vCPUs (Intel Xeon).", "r²SCAN single point with band energies, 5 runs (5 atoms, 800 k-points, spin-polarised): from 53 s to 96 s (both of those: bands at 6 k-points) on 4 vCPUs (Intel Xeon), summing to 5.7 min.", "r²SCAN single point with density of states (5 atoms, 147 k-points, 1,176-point k-mesh for the density of states, spin-polarised): 52 s on 4 vCPUs (Intel Xeon).", "r²SCAN+SOC single point with density of states (5 atoms, 147 k-points, 1,176-point k-mesh for the density of states): 58 s on 16 vCPUs (Intel Xeon).", "Together these used 2.6 vCPU-hours."]}}